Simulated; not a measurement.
{"formula": "Ba2Ir3PdSb4", "space_group": "P-4m2", "property": "Bader charges", "method": {"name": "r²SCAN, with Bader's analysis of the density", "program": "our DFT code", "known_error": "In our tests on over 100 crystals, our DFT code's and VASP's mean charges of an element differed by 0.01 e in the median, and by about 0.3 e at most, in perchlorates, where our DFT code's match a calculation with all the electrons."}, "notes": ["Sites are numbered by element in the order of the structure's list, and are given only where an element's atoms differ by 0.05 e or more.", "A Bader charge is not an oxidation state: in a salt it's usually smaller, and in an alloy it also counts how the atoms share the space.", "Our own script averages the atoms' charges, and gives any maximum of the density on a bond between two like atoms of a non-metal or metalloid to those atoms.", "Electrons between the atoms, as in an electride, count as an atom's unless the density has a maximum there.", "The values leave out spin–orbit coupling."], "values": {"mean_charges_e": {"Ba": 1.28, "Ir": -1.05, "Pd": -0.45, "Sb": 0.26}, "charges_of_unlike_sites_e": {"Ir1": -0.89, "Ir2": -1.13, "Sb1": 0.34, "Sb2": 0.34, "Sb3": 0.18}, "mean_basin_volumes_Å3": {"Ba": 24.5, "Ir": 25.0, "Pd": 20.8, "Sb": 22.4}}, "structure": {"cell": {"a": 4.738, "c": 10.439}, "sites": [["Ba", "2g", 0, 0.5, 0.2494], ["Ir", "1a", 0, 0, 0], ["Ir", "2g", 0, 0.5, 0.6174], ["Pd", "1b", 0.5, 0.5, 0], ["Sb", "1c", 0.5, 0.5, 0.5], ["Sb", "1d", 0, 0, 0.5], ["Sb", "2g", 0, 0.5, 0.8734]], "relaxed_in": "r²SCAN", "starting_structure": "a calculated one from the Alexandria database"}, "ground_state": {"method": "r²SCAN", "program": "our DFT code", "energy_above_hull_meV_per_atom": 27, "magnetic_order": "none"}, "run_times": {"this_property": ["Our DFT code, r²SCAN single point with Bader charges (10 atoms, 384 k-points): 45 s on 4 vCPUs (AMD EPYC)."]}}